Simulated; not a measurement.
{"series": "Ions by the loss of X from MoF5X, in the gas", "what_changes": "the ligand X", "about": "These values are gathered from the members' own records, and the series may have further members that aren't given here. A pair of members is compared in the methods that have both. The methods disagree on it if two put it in opposite orders, each by more than any stated margin, and it's otherwise too close to tell if one is within that margin. Signs are counted likewise. A percentage is null where the mean size is within the margin. Agreement between methods doesn't show that they're right.", "quantities": [{"quantity": "the threshold at 0 K of dissociative attachment, with the electron on what is lost, in eV", "methods_and_checks": ["A threshold is the least energy that an electron has to bring for the parts at rest, with no barrier or resonance calculated, and a negative one means that the step gives out energy. Single points in PySCF, in a triple-zeta basis with diffuse functions (quadruple zeta for CCSD(T)), on ωB97X-D3(BJ) structures, with a shared spin–orbit shift and, unless the value is vertical, zero-point energy. A member may never have been made. Each ion has the lowest form that any start reached. Other isomers weren't searched for, and may lie lower. Thresholds of attachment aren't checked against measurements."], "members": [{"member": "e⁻ + MoHF5 → MoF5 + H⁻ (X = H)", "ωB97M-V": 0.29, "PBE0-D3(BJ)": 0.49, "r²SCAN-D4": 0.71, "B2GP-PLYP-D3(BJ)": 0.58, "CCSD(T)": 0.45}, {"member": "e⁻ + MoMeF5 → MoF5 + CH3⁻ (X = Me)", "ωB97M-V": 0.92, "PBE0-D3(BJ)": 1.1, "r²SCAN-D4": 1.35, "B2GP-PLYP-D3(BJ)": 1.11, "CCSD(T)": 1.03}, {"member": "e⁻ + Mo(iPr)F5 → MoF5 + iPr⁻ (X = iPr, isopropyl)", "ωB97M-V": 1.27, "PBE0-D3(BJ)": 1.4, "r²SCAN-D4": 1.63, "B2GP-PLYP-D3(BJ)": 1.49}, {"member": "e⁻ + Mo(tBu)F5 → MoF5 + tBu⁻ (X = tBu, tert-butyl)", "ωB97M-V": 1.02, "PBE0-D3(BJ)": 1.09, "r²SCAN-D4": 1.33, "B2GP-PLYP-D3(BJ)": 1.22}, {"member": "e⁻ + Mo(CF3)F5 → MoF5 + CF3⁻ (X = CF3, trifluoromethyl)", "ωB97M-V": -1.01, "PBE0-D3(BJ)": -0.7, "r²SCAN-D4": -0.33, "B2GP-PLYP-D3(BJ)": -0.75}, {"member": "e⁻ + Mo(vinyl)F5 → MoF5 + C2H3⁻ (X = vinyl, vinyl)", "ωB97M-V": 0.58, "PBE0-D3(BJ)": 0.83, "r²SCAN-D4": 1.12, "B2GP-PLYP-D3(BJ)": 0.88}, {"member": "e⁻ + MoPhF5 → MoF5 + Ph⁻ (X = Ph)", "ωB97M-V": 0.2, "PBE0-D3(BJ)": 0.48, "r²SCAN-D4": 0.8, "B2GP-PLYP-D3(BJ)": 0.59}, {"member": "e⁻ + Mo(SiH3)F5 → MoF5 + SiH3⁻ (X = SiH3, silyl)", "ωB97M-V": -0.47, "PBE0-D3(BJ)": -0.42, "r²SCAN-D4": -0.23, "B2GP-PLYP-D3(BJ)": -0.23, "CCSD(T)": -0.37}, {"member": "e⁻ + Mo(SiMe3)F5 → MoF5 + SiMe3⁻ (X = SiMe3, trimethylsilyl)", "ωB97M-V": 0.65, "PBE0-D3(BJ)": 0.69, "r²SCAN-D4": 0.84, "B2GP-PLYP-D3(BJ)": 0.77}, {"member": "e⁻ + MoF6 → MoF5 + F⁻ (X = F)", "ωB97M-V": 0.21, "PBE0-D3(BJ)": 0.38, "r²SCAN-D4": 0.88, "B2GP-PLYP-D3(BJ)": 0.41, "CCSD(T)": 0.36}, {"member": "e⁻ + MoF5Cl → MoF5 + Cl⁻ (X = Cl)", "note": "CCSD(T) is unsure, since its triples move it by 0.64 eV for this value.", "ωB97M-V": -1.77, "PBE0-D3(BJ)": -1.49, "r²SCAN-D4": -1.04, "B2GP-PLYP-D3(BJ)": -1.35, "CCSD(T)": -1.5}, {"member": "e⁻ + MoF5(NCO) → MoF5 + NCO⁻ (X = NCO, isocyanato)", "note": "ωB97M-V lies 0.35 eV outside the other functionals' range for this value, so the main value is unsure. In smaller compounds of transition metals where it did so, CCSD(T) usually lay towards the others.", "ωB97M-V": -1.3, "PBE0-D3(BJ)": -0.95, "r²SCAN-D4": -0.51, "B2GP-PLYP-D3(BJ)": -0.87}, {"member": "e⁻ + MoF5(NH2) → MoF5 + NH2⁻ (X = NH2, amido)", "ωB97M-V": 1.34, "PBE0-D3(BJ)": 1.57, "r²SCAN-D4": 1.89, "B2GP-PLYP-D3(BJ)": 1.68, "CCSD(T)": 1.56}, {"member": "e⁻ + MoF5(NHMe) → MoF5 + NHMe⁻ (X = NHMe, methylamido)", "ωB97M-V": 1.59, "PBE0-D3(BJ)": 1.83, "r²SCAN-D4": 2.14, "B2GP-PLYP-D3(BJ)": 2.06}, {"member": "e⁻ + MoF5(NHtBu) → MoF5 + NHtBu⁻ (X = NHtBu, tert-butylamido)", "ωB97M-V": 1.25, "PBE0-D3(BJ)": 1.49, "r²SCAN-D4": 1.75, "B2GP-PLYP-D3(BJ)": 1.75}, {"member": "e⁻ + MoF5(NiPr2) → MoF5 + NiPr2⁻ (X = NiPr2, diisopropylamido)", "ωB97M-V": 1.06, "PBE0-D3(BJ)": 1.25, "r²SCAN-D4": 1.53, "B2GP-PLYP-D3(BJ)": 1.66}, {"member": "e⁻ + MoF5(hmds) → MoF5 + hmds⁻ (X = hmds, bis(trimethylsilyl)amido)", "ωB97M-V": -0.29, "PBE0-D3(BJ)": -0.07, "r²SCAN-D4": 0.22, "B2GP-PLYP-D3(BJ)": 0.27}, {"member": "e⁻ + MoF5(OH) → MoF5 + OH⁻ (X = OH, hydroxo)", "ωB97M-V": 0.94, "PBE0-D3(BJ)": 1.15, "r²SCAN-D4": 1.55, "B2GP-PLYP-D3(BJ)": 1.2, "CCSD(T)": 1.09}, {"member": "e⁻ + MoF5(SH) → MoF5 + SH⁻ (X = SH, sulfanyl)", "note": "CCSD(T) is unsure, since its triples move it by 0.61 eV for this value.", "ωB97M-V": -1.24, "PBE0-D3(BJ)": -0.93, "r²SCAN-D4": -0.54, "B2GP-PLYP-D3(BJ)": -0.71, "CCSD(T)": -0.92}, {"member": "e⁻ + MoF5(SMe) → MoF5 + SMe⁻ (X = SMe, methanethiolato)", "note": "ωB97M-V lies 0.35 eV outside the other functionals' range for this value, so the main value is unsure. In smaller compounds of transition metals where it did so, CCSD(T) usually lay towards the others.", "ωB97M-V": -0.72, "PBE0-D3(BJ)": -0.37, "r²SCAN-D4": 0.04, "B2GP-PLYP-D3(BJ)": -0.11}], "agreement": {"margin": 0.05, "all methods": {"on_each_member's_sign": {"agree": 18, "disagree": 1, "too_close_to_tell": 1}, "on_each_pair's_order": {"agree": 172, "disagree": 8, "too_close_to_tell": 10}}, "PBE0-D3(BJ) against ωB97M-V": {"on_each_member's_sign": {"agree": 20, "disagree": 0}, "on_each_pair's_order": {"agree": 180, "disagree": 2, "too_close_to_tell": 8}, "mean_difference": 0.215, "mean_absolute_difference_as_percent_of_the_mean_size": 23.7, "mean_absolute_difference_in_changes_between_members_as_percent_of_their_mean_size": 8.9}, "r²SCAN-D4 against ωB97M-V": {"on_each_member's_sign": {"agree": 18, "disagree": 1, "too_close_to_tell": 1}, "on_each_pair's_order": {"agree": 176, "disagree": 5, "too_close_to_tell": 9}, "mean_difference": 0.53, "mean_absolute_difference_as_percent_of_the_mean_size": 58.6, "mean_absolute_difference_in_changes_between_members_as_percent_of_their_mean_size": 16.9}, "B2GP-PLYP-D3(BJ) against ωB97M-V": {"on_each_member's_sign": {"agree": 19, "disagree": 1}, "on_each_pair's_order": {"agree": 178, "disagree": 4, "too_close_to_tell": 8}, "mean_difference": 0.356, "mean_absolute_difference_as_percent_of_the_mean_size": 39.3, "mean_absolute_difference_in_changes_between_members_as_percent_of_their_mean_size": 15.0}, "CCSD(T) against ωB97M-V": {"on_each_member's_sign": {"agree": 8, "disagree": 0}, "on_each_pair's_order": {"agree": 27, "disagree": 0, "too_close_to_tell": 1}, "mean_difference": 0.185, "mean_absolute_difference_as_percent_of_the_mean_size": 20.6, "mean_absolute_difference_in_changes_between_members_as_percent_of_their_mean_size": 6.9}}}, {"quantity": "the threshold at 0 K of dissociative ionisation, in eV", "methods_and_checks": ["A threshold is the least energy that an electron has to bring for the parts at rest, with no barrier or resonance calculated, and a negative one means that the step gives out energy. Single points in PySCF, in a triple-zeta basis with diffuse functions (quadruple zeta for CCSD(T)), on ωB97X-D3(BJ) structures, with a shared spin–orbit shift and, unless the value is vertical, zero-point energy. A member may never have been made. Each ion has the lowest form that any start reached. Other isomers weren't searched for, and may lie lower. The check that follows covers only the members that are marked as within it. On 16 measured thresholds of dissociative ionisation (of halomethanes, three hydrides and three carbonyls), ωB97M-V is off by a mean of 0.25 eV (2.1%), which passes the limit of 3% that was set beforehand, as do its trends."], "members": [{"member": "e⁻ + MoHF5 → MoF5⁺ + H + 2 e⁻ (X = H)", "ωB97M-V": 11.29, "PBE0-D3(BJ)": 11.14, "r²SCAN-D4": 11.07, "B2GP-PLYP-D3(BJ)": 11.06, "CCSD(T)": 11.27}, {"member": "e⁻ + MoMeF5 → MoF5⁺ + CH3 + 2 e⁻ (X = Me)", "ωB97M-V": 11.2, "PBE0-D3(BJ)": 11.09, "r²SCAN-D4": 10.9, "B2GP-PLYP-D3(BJ)": 11.03, "CCSD(T)": 11.19}, {"member": "e⁻ + Mo(iPr)F5 → MoF5⁺ + iPr + 2 e⁻ (X = iPr, isopropyl)", "ωB97M-V": 11.21, "PBE0-D3(BJ)": 11.06, "r²SCAN-D4": 10.89, "B2GP-PLYP-D3(BJ)": 11.11}, {"member": "e⁻ + Mo(tBu)F5 → MoF5⁺ + tBu + 2 e⁻ (X = tBu, tert-butyl)", "ωB97M-V": 11.11, "PBE0-D3(BJ)": 10.92, "r²SCAN-D4": 10.77, "B2GP-PLYP-D3(BJ)": 11.05}, {"member": "e⁻ + Mo(CF3)F5 → MoF5⁺ + CF3 + 2 e⁻ (X = CF3, trifluoromethyl)", "ωB97M-V": 11.06, "PBE0-D3(BJ)": 10.86, "r²SCAN-D4": 10.85, "B2GP-PLYP-D3(BJ)": 10.88}, {"member": "e⁻ + Mo(vinyl)F5 → MoF5⁺ + C2H3 + 2 e⁻ (X = vinyl, vinyl)", "ωB97M-V": 11.51, "PBE0-D3(BJ)": 11.42, "r²SCAN-D4": 11.26, "B2GP-PLYP-D3(BJ)": 11.45}, {"member": "e⁻ + MoPhF5 → MoF5⁺ + Ph + 2 e⁻ (X = Ph)", "ωB97M-V": 11.55, "PBE0-D3(BJ)": 11.47, "r²SCAN-D4": 11.33, "B2GP-PLYP-D3(BJ)": 11.62}, {"member": "e⁻ + Mo(SiH3)F5 → MoF5⁺ + SiH3 + 2 e⁻ (X = SiH3, silyl)", "ωB97M-V": 11.2, "PBE0-D3(BJ)": 10.96, "r²SCAN-D4": 10.72, "B2GP-PLYP-D3(BJ)": 10.98, "CCSD(T)": 11.1}, {"member": "e⁻ + Mo(SiMe3)F5 → MoF5⁺ + SiMe3 + 2 e⁻ (X = SiMe3, trimethylsilyl)", "ωB97M-V": 11.81, "PBE0-D3(BJ)": 11.47, "r²SCAN-D4": 11.2, "B2GP-PLYP-D3(BJ)": 11.52}, {"member": "e⁻ + MoF6 → MoF5⁺ + F + 2 e⁻ (X = F)", "ωB97M-V": 13.77, "PBE0-D3(BJ)": 13.67, "r²SCAN-D4": 13.84, "B2GP-PLYP-D3(BJ)": 13.74, "CCSD(T)": 13.8}, {"member": "e⁻ + MoF5Cl → MoF5⁺ + Cl + 2 e⁻ (X = Cl)", "ωB97M-V": 12.04, "PBE0-D3(BJ)": 12.1, "r²SCAN-D4": 12.2, "B2GP-PLYP-D3(BJ)": 12.13, "CCSD(T)": 12.13}, {"member": "e⁻ + MoF5(NCO) → MoF5⁺ + NCO + 2 e⁻ (X = NCO, isocyanato)", "ωB97M-V": 12.41, "PBE0-D3(BJ)": 12.53, "r²SCAN-D4": 12.52, "B2GP-PLYP-D3(BJ)": 12.69}, {"member": "e⁻ + MoF5(NH2) → MoF5⁺ + NH2 + 2 e⁻ (X = NH2, amido)", "ωB97M-V": 12.24, "PBE0-D3(BJ)": 12.18, "r²SCAN-D4": 12.1, "B2GP-PLYP-D3(BJ)": 12.3, "CCSD(T)": 12.38}, {"member": "e⁻ + MoF5(NHMe) → MoF5⁺ + NHMe + 2 e⁻ (X = NHMe, methylamido)", "ωB97M-V": 12.21, "PBE0-D3(BJ)": 12.17, "r²SCAN-D4": 12.07, "B2GP-PLYP-D3(BJ)": 12.39}, {"member": "e⁻ + MoF5(NHtBu) → MoF5⁺ + NHtBu + 2 e⁻ (X = NHtBu, tert-butylamido)", "ωB97M-V": 12.22, "PBE0-D3(BJ)": 12.16, "r²SCAN-D4": 12.06, "B2GP-PLYP-D3(BJ)": 12.45}, {"member": "e⁻ + MoF5(NiPr2) → MoF5⁺ + NiPr2 + 2 e⁻ (X = NiPr2, diisopropylamido)", "ωB97M-V": 12.03, "PBE0-D3(BJ)": 11.95, "r²SCAN-D4": 11.86, "B2GP-PLYP-D3(BJ)": 12.36}, {"member": "e⁻ + MoF5(hmds) → MoF5⁺ + hmds + 2 e⁻ (X = hmds, bis(trimethylsilyl)amido)", "ωB97M-V": 12.55, "PBE0-D3(BJ)": 12.43, "r²SCAN-D4": 12.35, "B2GP-PLYP-D3(BJ)": 12.86}, {"member": "e⁻ + MoF5(OH) → MoF5⁺ + OH + 2 e⁻ (X = OH, hydroxo)", "ωB97M-V": 12.88, "PBE0-D3(BJ)": 12.8, "r²SCAN-D4": 12.84, "B2GP-PLYP-D3(BJ)": 12.91, "CCSD(T)": 12.97}, {"member": "e⁻ + MoF5(SH) → MoF5⁺ + SH + 2 e⁻ (X = SH, sulfanyl)", "ωB97M-V": 11.26, "PBE0-D3(BJ)": 11.33, "r²SCAN-D4": 11.34, "B2GP-PLYP-D3(BJ)": 11.44, "CCSD(T)": 11.42}, {"member": "e⁻ + MoF5(SMe) → MoF5⁺ + SMe + 2 e⁻ (X = SMe, methanethiolato)", "ωB97M-V": 11.31, "PBE0-D3(BJ)": 11.39, "r²SCAN-D4": 11.41, "B2GP-PLYP-D3(BJ)": 11.59}], "agreement": {"margin": 0.05, "all methods": {"on_each_member's_sign": {"agree": 20, "disagree": 0}, "on_each_pair's_order": {"agree": 154, "disagree": 16, "too_close_to_tell": 20}}, "PBE0-D3(BJ) against ωB97M-V": {"on_each_member's_sign": {"agree": 20, "disagree": 0}, "on_each_pair's_order": {"agree": 171, "disagree": 1, "too_close_to_tell": 18}, "mean_difference": -0.088, "mean_absolute_difference_as_percent_of_the_mean_size": 1.0, "mean_absolute_difference_in_changes_between_members_as_percent_of_their_mean_size": 16.2}, "r²SCAN-D4 against ωB97M-V": {"on_each_member's_sign": {"agree": 20, "disagree": 0}, "on_each_pair's_order": {"agree": 161, "disagree": 12, "too_close_to_tell": 17}, "mean_difference": -0.164, "mean_absolute_difference_as_percent_of_the_mean_size": 1.8, "mean_absolute_difference_in_changes_between_members_as_percent_of_their_mean_size": 29.1}, "B2GP-PLYP-D3(BJ) against ωB97M-V": {"on_each_member's_sign": {"agree": 20, "disagree": 0}, "on_each_pair's_order": {"agree": 164, "disagree": 5, "too_close_to_tell": 21}, "mean_difference": 0.035, "mean_absolute_difference_as_percent_of_the_mean_size": 1.4, "mean_absolute_difference_in_changes_between_members_as_percent_of_their_mean_size": 29.5}, "CCSD(T) against ωB97M-V": {"on_each_member's_sign": {"agree": 8, "disagree": 0}, "on_each_pair's_order": {"agree": 26, "disagree": 0, "too_close_to_tell": 2}, "mean_difference": 0.0475, "mean_absolute_difference_as_percent_of_the_mean_size": 0.7, "mean_absolute_difference_in_changes_between_members_as_percent_of_their_mean_size": 9.9}}}, {"quantity": "the threshold at 0 K of dissociative attachment, with the electron on what remains, in eV", "methods_and_checks": ["A threshold is the least energy that an electron has to bring for the parts at rest, with no barrier or resonance calculated, and a negative one means that the step gives out energy. Single points in PySCF, in a triple-zeta basis with diffuse functions (quadruple zeta for CCSD(T)), on ωB97X-D3(BJ) structures, with a shared spin–orbit shift and, unless the value is vertical, zero-point energy. A member may never have been made. Each ion has the lowest form that any start reached. Other isomers weren't searched for, and may lie lower. Thresholds of attachment aren't checked against measurements."], "members": [{"member": "e⁻ + MoHF5 → MoF5⁻ + H (X = H)", "note": "CCSD(T) is unsure, since its triples move it by 0.67 eV for this value.", "ωB97M-V": -2.29, "PBE0-D3(BJ)": -2.09, "r²SCAN-D4": -1.49, "B2GP-PLYP-D3(BJ)": -2.16, "CCSD(T)": -2.19}, {"member": "e⁻ + MoMeF5 → MoF5⁻ + CH3 (X = Me)", "note": "CCSD(T) is unsure, since its triples move it by 0.79 eV for this value.", "ωB97M-V": -2.37, "PBE0-D3(BJ)": -2.14, "r²SCAN-D4": -1.66, "B2GP-PLYP-D3(BJ)": -2.19, "CCSD(T)": -2.28}, {"member": "e⁻ + Mo(iPr)F5 → MoF5⁻ + iPr (X = iPr, isopropyl)", "ωB97M-V": -2.37, "PBE0-D3(BJ)": -2.18, "r²SCAN-D4": -1.67, "B2GP-PLYP-D3(BJ)": -2.11}, {"member": "e⁻ + Mo(tBu)F5 → MoF5⁻ + tBu (X = tBu, tert-butyl)", "ωB97M-V": -2.47, "PBE0-D3(BJ)": -2.32, "r²SCAN-D4": -1.79, "B2GP-PLYP-D3(BJ)": -2.17}, {"member": "e⁻ + Mo(CF3)F5 → MoF5⁻ + CF3 (X = CF3, trifluoromethyl)", "ωB97M-V": -2.52, "PBE0-D3(BJ)": -2.37, "r²SCAN-D4": -1.71, "B2GP-PLYP-D3(BJ)": -2.34}, {"member": "e⁻ + Mo(vinyl)F5 → MoF5⁻ + C2H3 (X = vinyl, vinyl)", "ωB97M-V": -2.07, "PBE0-D3(BJ)": -1.81, "r²SCAN-D4": -1.3, "B2GP-PLYP-D3(BJ)": -1.77}, {"member": "e⁻ + MoPhF5 → MoF5⁻ + Ph (X = Ph)", "ωB97M-V": -2.02, "PBE0-D3(BJ)": -1.77, "r²SCAN-D4": -1.23, "B2GP-PLYP-D3(BJ)": -1.59}, {"member": "e⁻ + Mo(SiH3)F5 → MoF5⁻ + SiH3 (X = SiH3, silyl)", "note": "CCSD(T) is unsure, since its triples move it by 0.67 eV for this value.", "ωB97M-V": -2.37, "PBE0-D3(BJ)": -2.27, "r²SCAN-D4": -1.84, "B2GP-PLYP-D3(BJ)": -2.24, "CCSD(T)": -2.36}, {"member": "e⁻ + Mo(SiMe3)F5 → MoF5⁻ + SiMe3 (X = SiMe3, trimethylsilyl)", "ωB97M-V": -1.77, "PBE0-D3(BJ)": -1.76, "r²SCAN-D4": -1.36, "B2GP-PLYP-D3(BJ)": -1.7}, {"member": "e⁻ + MoF6 → MoF5⁻ + F (X = F)", "note": "CCSD(T) is unsure, since its triples move it by 1.05 eV for this value.", "ωB97M-V": 0.19, "PBE0-D3(BJ)": 0.43, "r²SCAN-D4": 1.28, "B2GP-PLYP-D3(BJ)": 0.52, "CCSD(T)": 0.34}, {"member": "e⁻ + MoF5Cl → MoF5⁻ + Cl (X = Cl)", "note": "CCSD(T) is unsure, since its triples move it by 1.13 eV for this value.", "ωB97M-V": -1.53, "PBE0-D3(BJ)": -1.14, "r²SCAN-D4": -0.36, "B2GP-PLYP-D3(BJ)": -1.09, "CCSD(T)": -1.34}, {"member": "e⁻ + MoF5(NCO) → MoF5⁻ + NCO (X = NCO, isocyanato)", "note": "ωB97M-V lies 0.46 eV outside the other functionals' range for this value, so the main value is unsure. In smaller compounds of transition metals where it did so, CCSD(T) usually lay towards the others.", "ωB97M-V": -1.17, "PBE0-D3(BJ)": -0.71, "r²SCAN-D4": -0.04, "B2GP-PLYP-D3(BJ)": -0.53}, {"member": "e⁻ + MoF5(NH2) → MoF5⁻ + NH2 (X = NH2, amido)", "note": "CCSD(T) is unsure, since its triples move it by 0.97 eV for this value.", "ωB97M-V": -1.33, "PBE0-D3(BJ)": -1.05, "r²SCAN-D4": -0.46, "B2GP-PLYP-D3(BJ)": -0.92, "CCSD(T)": -1.08}, {"member": "e⁻ + MoF5(NHMe) → MoF5⁻ + NHMe (X = NHMe, methylamido)", "note": "ωB97M-V lies 0.30 eV outside the other functionals' range for this value, so the main value is unsure. In smaller compounds of transition metals where it did so, CCSD(T) usually lay towards the others.", "ωB97M-V": -1.37, "PBE0-D3(BJ)": -1.07, "r²SCAN-D4": -0.49, "B2GP-PLYP-D3(BJ)": -0.83}, {"member": "e⁻ + MoF5(NHtBu) → MoF5⁻ + NHtBu (X = NHtBu, tert-butylamido)", "ωB97M-V": -1.36, "PBE0-D3(BJ)": -1.07, "r²SCAN-D4": -0.5, "B2GP-PLYP-D3(BJ)": -0.77}, {"member": "e⁻ + MoF5(NiPr2) → MoF5⁻ + NiPr2 (X = NiPr2, diisopropylamido)", "ωB97M-V": -1.55, "PBE0-D3(BJ)": -1.28, "r²SCAN-D4": -0.7, "B2GP-PLYP-D3(BJ)": -0.86}, {"member": "e⁻ + MoF5(hmds) → MoF5⁻ + hmds (X = hmds, bis(trimethylsilyl)amido)", "ωB97M-V": -1.03, "PBE0-D3(BJ)": -0.8, "r²SCAN-D4": -0.21, "B2GP-PLYP-D3(BJ)": -0.36}, {"member": "e⁻ + MoF5(OH) → MoF5⁻ + OH (X = OH, hydroxo)", "note": "CCSD(T) is unsure, since its triples move it by 1.02 eV for this value.", "ωB97M-V": -0.7, "PBE0-D3(BJ)": -0.44, "r²SCAN-D4": 0.29, "B2GP-PLYP-D3(BJ)": -0.31, "CCSD(T)": -0.5}, {"member": "e⁻ + MoF5(SH) → MoF5⁻ + SH (X = SH, sulfanyl)", "note": "CCSD(T) is unsure, since its triples move it by 1.10 eV for this value.", "ωB97M-V": -2.32, "PBE0-D3(BJ)": -1.9, "r²SCAN-D4": -1.22, "B2GP-PLYP-D3(BJ)": -1.78, "CCSD(T)": -2.04}, {"member": "e⁻ + MoF5(SMe) → MoF5⁻ + SMe (X = SMe, methanethiolato)", "note": "ωB97M-V lies 0.43 eV outside the other functionals' range for this value, so the main value is unsure. In smaller compounds of transition metals where it did so, CCSD(T) usually lay towards the others.", "ωB97M-V": -2.27, "PBE0-D3(BJ)": -1.85, "r²SCAN-D4": -1.15, "B2GP-PLYP-D3(BJ)": -1.63}], "agreement": {"margin": 0.05, "all methods": {"on_each_member's_sign": {"agree": 18, "disagree": 1, "too_close_to_tell": 1}, "on_each_pair's_order": {"agree": 152, "disagree": 16, "too_close_to_tell": 22}}, "PBE0-D3(BJ) against ωB97M-V": {"on_each_member's_sign": {"agree": 20, "disagree": 0}, "on_each_pair's_order": {"agree": 169, "disagree": 1, "too_close_to_tell": 20}, "mean_difference": 0.255, "mean_absolute_difference_as_percent_of_the_mean_size": 14.5, "mean_absolute_difference_in_changes_between_members_as_percent_of_their_mean_size": 15.9}, "r²SCAN-D4 against ωB97M-V": {"on_each_member's_sign": {"agree": 18, "disagree": 1, "too_close_to_tell": 1}, "on_each_pair's_order": {"agree": 159, "disagree": 12, "too_close_to_tell": 19}, "mean_difference": 0.854, "mean_absolute_difference_as_percent_of_the_mean_size": 48.7, "mean_absolute_difference_in_changes_between_members_as_percent_of_their_mean_size": 29.3}, "B2GP-PLYP-D3(BJ) against ωB97M-V": {"on_each_member's_sign": {"agree": 20, "disagree": 0}, "on_each_pair's_order": {"agree": 162, "disagree": 5, "too_close_to_tell": 23}, "mean_difference": 0.393, "mean_absolute_difference_as_percent_of_the_mean_size": 22.4, "mean_absolute_difference_in_changes_between_members_as_percent_of_their_mean_size": 29.7}, "CCSD(T) against ωB97M-V": {"on_each_member's_sign": {"agree": 8, "disagree": 0}, "on_each_pair's_order": {"agree": 24, "disagree": 0, "too_close_to_tell": 4}, "mean_difference": 0.159, "mean_absolute_difference_as_percent_of_the_mean_size": 9.7, "mean_absolute_difference_in_changes_between_members_as_percent_of_their_mean_size": 10.1}}}]}